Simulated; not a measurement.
{"formula": "Ba2BiVO6", "space_group": "Cmc2_1", "property": "electronic permittivity and Born charges", "method": {"name": "HSE06 perturbation theory, with the ions held, on the structure from r²SCAN", "program": "dft", "known_error": "In our tests of HSE06 on 19 crystals without moments, the electronic permittivity was typically 2% from the measured one, and at worst 35% too low."}, "notes": ["The indices and the reflectance, at normal incidence, hold well below the gap and above the vibrations, and the polarisability is by Clausius and Mossotti's relation. A single permittivity is a mean over directions, and the single index and the reflectance follow from the mean electronic permittivity. The principal indices are listed lowest first, and the birefringence is their spread.", "Tensors have x along a and y in the plane of a and b, and a Born tensor is that of the atom at its site's listed position, with a row for each direction of the field. An element's sites are numbered in the structure's order.", "The structure's stability wasn't tested in HSE06.", "The values leave out spin–orbit coupling.", "The remaining notes are on the crystal's structure and ground state.", "With spin–orbit coupling a gap in r²SCAN is usually too narrow, so it needn't be nearer the real one than the gap without."], "structure": {"cell": {"a": 10.047, "b": 12.803, "c": 5.86}, "sites": [["Ba", "8b", 0.1977, 0.1117, 0], ["Bi", "4a", 0, 0.4232, 0.0227], ["V", "4a", 0, 0.1873, 0.4527], ["O", "4a", 0, 0.0619, 0.3465], ["O", "4a", 0, 0.191, 0.7442], ["O", "8b", 0.1338, 0.4944, 0.762], ["O", "8b", 0.139, 0.2454, 0.3405]], "relaxed_in": "r²SCAN", "starting_structure": "a calculated one from the Open Quantum Materials Database"}, "values": {"electronic_permittivity": 3.46, "refractive_index": 1.86, "principal_refractive_indices": [1.789, 1.832, 1.952], "birefringence": 0.162, "reflectance_below_the_gap": 0.09, "electronic_polarisability_Å3_per_formula_unit": 20.3, "electronic_permittivity_tensor": [[3.36, 0, 0], [0, 3.2, 0], [0, 0, 3.81]], "born_charges_e": [{"site": "Ba", "mean": 2.83, "tensor": [[3.21, -0.45, -0.34], [-0.24, 2.58, 0.02], [0.01, -0.06, 2.69]]}, {"site": "Bi", "mean": 3.38, "tensor": [[2.55, 0, 0], [0, 2.4, -0.23], [0, 0, 5.19]]}, {"site": "V", "mean": 3.49, "tensor": [[3.35, 0, 0], [0, 3.23, 0.02], [0, 0.03, 3.88]]}, {"site": "O1", "mean": -1.9, "tensor": [[-1.34, 0, 0], [0, -2.94, -0.63], [0, -0.62, -1.41]]}, {"site": "O2", "mean": -2.09, "tensor": [[-1.34, 0, 0], [0, -1.14, 0.09], [0, 0.14, -3.81]]}, {"site": "O3", "mean": -2.32, "tensor": [[-2.24, 0.06, 0.05], [0.02, -1.58, 0.24], [0.02, 0.98, -3.14]]}, {"site": "O4", "mean": -1.94, "tensor": [[-2.58, -0.77, 0.68], [-0.9, -1.78, 0.19], [0.67, 0.15, -1.47]]}]}, "ground_state": {"method": "r²SCAN", "program": "dft", "energy_above_hull_meV_per_atom": 44, "magnetic_order": "none"}, "notes_on_the_results": {"notes": ["The field's k-mesh was a little too coarse. So the response is corrected by two thirds of the change that r²SCAN shows from that mesh to a converged one, since HSE06's electronic permittivity changed by about that share in our tests. Uncorrected, its mean is 3.42.", "The remaining notes are on the crystal's structure and ground state.", "Without spin–orbit coupling, a wide gap in r²SCAN of an oxide of Bi is typically within about 10% of the measured edge of absorption."]}, "run_times": {"this_property": ["HSE06 single point (20 atoms, 8 k-points): 42 s on 16 vCPUs (Intel Xeon).", "HSE06 DFPT permittivity and Born charges with their ground state (20 atoms, 8 k-points): 9.3 min on 16 vCPUs (Intel Xeon).", "r²SCAN DFPT permittivity and Born charges with their ground state (20 atoms, 8 k-points): 3.9 min on 4 vCPUs (Intel Xeon).", "r²SCAN DFPT permittivity and Born charges with their ground state (20 atoms, 32 k-points, 128-point k-mesh for the field's response in a reduced basis): 3.9 min on 16 vCPUs (AMD EPYC).", "Together these used 4.0 vCPU-hours."]}}